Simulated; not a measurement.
{"formula": "Ta2H", "space_group": "C222", "property": "plasma frequency and Fermi velocity", "method": {"name": "r²SCAN", "program": "The DFT code and BoltzTraP2 26.3.1", "known_error": "In our tests on 28 metals, its plasma frequencies missed the measured ones by 13% in the median and were mostly too high, most of all in the magnets Fe and FeSn, at 1.7 and 2.6 times the measured."}, "notes": ["BoltzTraP2 interpolated the bands from 2156 irreducible k-points. The sums over the Fermi surface are at 300 K, without spin–orbit coupling. The plasma frequency is Drude's, unscreened. All electrons are taken to have one mean free path λ, which isn't calculated. Correlations that make electrons heavier are left out."], "caution": "The crystal's structure or ground state is in some doubt; see the notes after the results.", "values": {"plasma_frequency_eV": 5.95, "rms_fermi_velocity_1e5_m_per_s": 6.04, "resistivity_times_mean_free_path_1e-16_ohm_m2": 9.11, "lowest_plasma_frequency_eV": 5.77, "highest_plasma_frequency_eV": 6.25, "resistivity_times_mean_free_path_along_best_axis_1e-16_ohm_m2": 7.93, "resistivity_times_mean_free_path_along_worst_axis_1e-16_ohm_m2": 9.91}, "structure": {"cell": {"a": 3.422, "b": 4.745, "c": 4.764}, "sites": [["Ta", "4k", 0.25, 0.25, 0.264], ["H", "2a", 0, 0, 0]], "relaxed_in": "r²SCAN", "starting_structure": "a calculated one from the Materials Project"}, "ground_state": {"method": "r²SCAN", "program": "dft", "energy_above_hull_meV_per_atom": 0, "magnetic_order": "none"}, "notes_on_the_results": {"notes": ["The plasma frequency is 6.25 eV along a, 5.81 along c and 5.77 along b, with a root mean square of 5.95.", "The resistivity times λ is 7.93 × 10⁻¹⁶ Ω m² along a, 9.76 along b and 9.91 along c, with a harmonic mean of 9.11.", "The remaining notes are on the crystal's structure and ground state.", "Learned potentials relaxed some other structures of this formula and put them higher, and DFT didn't calculate them, so one may still be lower."]}, "run_times": {"this_property": ["r²SCAN single point with band energies, 4 runs (3 atoms, 1,152 k-points): from 8 s (bands at 320 k-points) to 14 s (bands at 798 k-points) on 4 vCPUs (AMD EPYC), summing to 41 s.", "r²SCAN single point with band energies (3 atoms, 1,152 k-points, bands at 2,156 k-points): 8 s on 16 vCPUs (AMD EPYC).", "BoltzTraP2, band interpolation and Boltzmann transport, 3 runs (3 atoms, 4 bands): from 10 s (333 irreducible k-points) to 31 s (2,156 irreducible k-points) on 4 vCPUs (AMD EPYC), summing to 52 s.", "Together these used 8.3 vCPU-minutes."]}}